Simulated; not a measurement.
{"fragment": "Mo(C6H6)(CO)3", "formula": "MoC9H6O3", "covered_by": "O*, 16 in the cell, or 9.1 a nm²", "abbreviations": {"C6H6": "benzene, C6H6"}, "face": "Mo(110)", "about": "Part of a network of reactions for the thermal atomic layer deposition of Mo on itself. The slab was cut from the crystal at rev-vdW-DF2's lattice (a = 3.149 Å), and is 6.7 Å thick, with its lowest 50% of atoms held. In rev-vdW-DF2's tests of this slab with Cl, CO and an adatom, a finer k-mesh than the energies' moved an energy of adsorption by up to 0.03 eV (1.5%), a wider cell (where the site was the same) by 0.02 eV (0.8%), and more held layers by 0.02 eV (0.9%), where the percentages are of those energies' mean size. ", "method": "Plane-wave PAW DFT in our DFT code. rev-vdW-DF2 made the structures and vibrations, from starts that learned potentials proposed, and r²SCAN+rVV10, optB88-vdW and RPBE are single points on those structures. optB88-vdW is close kin to rev-vdW-DF2, so their agreement shows little. RPBE has no dispersion, so it binds large fragments too weakly, to the slab and to each other. A star marks what is adsorbed. Energies are electronic, with no zero-point energy unless they say so. PET-MAD ran with D3 dispersion. The slab is Mo100, with its lowest 50 atoms held, in a cell of 1.75 nm² by 25 Å, with a dipole correction. Its k-mesh is 2×2 shifted for structures and 3×3 for energies, which are extrapolated from a Gaussian smearing of 0.2 eV. Each energy had a search for lower electronic states. rev-vdW-DF2's also tested for a magnet, and the other methods have spin only where it found one. In a bond or a structure the slab's atoms are marked (s) and the layer's (l), and z is from the slab's highest atom under the layer alone. Atoms count as bonded within 1.22 times the sum of their covalent radii plus 0.1 Å, and hollows of different stacking aren't told apart. Wavenumbers are with the slab held still, so by the reduced mass the stretch of a bond to one of its atoms is too low, by up to about half where that atom is much the lighter. The layer is held still too, so the stretch of a heavy atom's bond to one of its light atoms can be several times too low. The layer's copies are spectators, and whatever the equation names is added to them. Every structure has that same count, which stay whole on the slab but are arranged anew, and its energy is taken against the layer alone, as its own search arranged it, which needn't be the lowest way. What is added can squeeze the spectators into the rest of a small cell, which can cost more than on a wide face at this coverage. Only a metal atom that is added, bare or in a complex, may bond to spectators, and not if one of its ligands is their like. Any other bond to one counts as another species, and so as another step. Whether such a layer would form, or last at a process's temperature, isn't tested here.", "the_layer_alone_in_rev-vdW-DF2": {"copies_by_their_bonds": {"O to 3 Mo": 15, "O to 4 Mo": 1}}, "known_errors": ["Against 9 binding energies of H, O and small molecules on Ru, Rh and Ir, derived from measurements, the mean absolute error was 0.33 eV (29% of the mean size) in rev-vdW-DF2, 0.49 (43%) in r²SCAN+rVV10, 0.33 (29%) in optB88-vdW and 0.29 (25%) in RPBE. In rev-vdW-DF2, all of them were too strong. RPBE's error is mostly that of NH₃ and two alkanes, which it binds too weakly or not at all. In rev-vdW-DF2, 7 differences between them of over 0.2 eV (0.61 on average) were 25% off, and 100% had the right sign. So rev-vdW-DF2 missed our pass mark (0.2 eV and 25%, with differences under 50% off and 85% right in sign). Trends between faces are barely tested. No measured case had a halogen, a precursor or a large ligand, or was on Mo or a compound.", "In all 26 whole reactions that were checked against tabulated enthalpies (of metal halides, carbonyls and RuO₄), all four methods put the way from the gaseous precursor to the film too far uphill, by a mean 1.6 to 1.9 eV a molecule (47% to 57% of the mean size). Their spread doesn't show this error, and how it's shared among the steps is unknown.", "That check is of clean faces. Among spectators only two values were checked, water's binding among O on Ru and CO's barrier to burning among O on Rh (with 0.44 of a layer, against the measured 0.5), and the mean absolute error was 0.18 eV (20% of the mean size) in rev-vdW-DF2, 0.33 (37%) in r²SCAN+rVV10, 0.18 (21%) in optB88-vdW and 0.27 (30%) in RPBE. These are too few for a pass.", "A lower arrangement may exist. A fragment that is no step's reactant has seldom had such a start.", "Of 161 random states and tops on covered faces, a search twice as long from another seed found one lower by over 0.1 eV for 29 (18%), by 1.12 eV at most, and only a higher one for 25. It found one for 1 of the 2 that had none.", "In 14 random cases with no spin in the narrower cells, VASP's r²SCAN+rVV10 gave the saddles' heights over their two ends within 0.008 eV of this program's on average (1.0% of their mean size), and 0.04 eV at worst."], "search": "The learned potential PET-MAD relaxed 56 starts, and then 32 changes to the lowest. The starts brought the free molecule down onto the layer or into a hole in it, or took its poses from the clean face, so a lower form may lie behind a barrier. Another learned potential relaxed the lowest again. DFT relaxed 4 of the proposed structures.", "reaction": "Mo(C6H6)(CO)3(g) → Mo(C6H6)(CO)3*", "its_energy_eV": {"covered": {"rev-vdW-DF2": -4.48, "r²SCAN+rVV10": -4.99, "optB88-vdW": -4.15, "RPBE": -1.64, "range": "3.35 eV, 88% of their mean size (0.84 eV without RPBE)", "signs": "agree"}, "clean": {"rev-vdW-DF2": -5.33, "r²SCAN+rVV10": -5.86, "optB88-vdW": -5.06, "RPBE": -2.67}}, "rise_from_the_clean_face_eV": {"rev-vdW-DF2": 0.85, "r²SCAN+rVV10": 0.86, "optB88-vdW": 0.91, "RPBE": 1.03, "range": "0.18 eV, 20% of their mean size (0.06 eV without RPBE)", "signs": "agree"}, "entrance": "PET-MAD pressed the molecule through the layer onto the slab and lifted it off in several ways, and DFT relaxed only the highest point of the lowest one or two, with the height of its centre held and springs that keep its bonds from stretching far, which can raise it. A point whose layer then moved by over 0.8 Å is passed over, so the easiest way in may be lower. It lay 3.5 Å from the slab, and at -0.38 eV against the free molecule in rev-vdW-DF2. So no clear barrier over the gas was seen, but the potential may hide one further in. The layer moved by up to 0.5 Å in that relaxation, so a point further in may lie higher.", "in_rev-vdW-DF2": {"bonded": "Mo to 3 Mo; C to 3 Mo (×3); O to 2 Mo (×2); O to 1 Mo", "bonded_on_the_clean_face": "Mo to 3 Mo; C to 3 Mo (×3); O to 2 Mo (×2); O to 1 Mo", "bonds_to_the_slab_Å": {"Mo1–Mo(s)": [2.82, 2.94, 2.95], "C14–Mo(s)": [2.18, 2.27, 2.31], "O15–Mo(s)": [2.15, 2.25], "C16–Mo(s)": [2.18, 2.34, 2.35], "O17–Mo(s)": [2.16], "C18–Mo(s)": [2.18, 2.27, 2.31], "O19–Mo(s)": [2.14, 2.26]}, "own_bonds_Å": {"Mo1–C2": 2.38, "Mo1–C4": 2.37, "C2–C4": 1.41, "Mo1–C6": 2.39, "C4–C6": 1.42, "Mo1–C8": 2.39, "C6–C8": 1.41, "Mo1–C10": 2.37, "C8–C10": 1.42, "Mo1–C12": 2.38, "C2–C12": 1.42, "C10–C12": 1.41, "Mo1–C14": 2.05, "C14–O15": 1.35, "Mo1–C16": 2.04, "C16–O17": 1.29, "Mo1–C18": 2.05, "C18–O19": 1.35}, "bader_charge_e": -2.29, "bader_charges_e": {"Mo1": 1.27, "C2": -0.08, "C4": -0.09, "C6": -0.07, "C8": -0.08, "C10": -0.08, "C12": -0.08, "C14": -0.24, "O15": -1.06, "C16": -0.05, "O17": -1.07, "C18": -0.24, "O19": -1.06}, "work_function_eV": {"the_layer_alone": 5.62, "with_it": 4.62}, "wavenumbers_cm-1": "44 60 71 137 139 145 165 252 269 289 292 297 314 321 339 373 388 390 405 412 424 469 486 534 543 590 592 632 644 764 881 881 949 955 963 980 997 1003 1008 1073 1082 1140 1143 1148 1280 1326 1348 1433 1434 1487 1495 3101 3105 3107 3115 3116 3120", "to_the_nearest_spectators_Å": ["O15–O(l) 2.90", "O19–O(l) 2.92", "O15–O(l) 2.96"], "structure_Å": "Mo1 0.00 0.00 2.26; C2 -1.32 0.13 4.23; H3 -2.40 0.30 4.21; C4 -0.80 -1.18 4.16; H5 -1.47 -2.03 4.10; C6 0.61 -1.37 4.12; H7 1.01 -2.38 4.02; C8 1.48 -0.27 4.12; H9 2.56 -0.41 4.02; C10 0.95 1.05 4.16; H11 1.62 1.91 4.09; C12 -0.45 1.25 4.23; H13 -0.86 2.26 4.21; C14 -0.09 -1.78 1.25; O15 0.33 -3.03 1.56; C16 -1.54 1.09 1.46; O17 -2.52 1.79 1.90; C18 1.64 0.69 1.26; O19 2.96 0.73 1.57; Mo(s) -1.76 -0.75 0.02; Mo(s) 0.12 1.90 0.02; Mo(s) 0.97 -0.67 -0.30; Mo(s) -0.91 -3.35 -0.17; Mo(s) 1.75 -3.23 -0.16; Mo(s) -2.64 1.87 -0.25; Mo(s) 2.87 1.97 -0.17; Mo(s) 3.63 -0.56 -0.16; O(l) -2.28 -4.20 1.08; O(l) 3.16 3.60 1.07; O(l) 3.05 -4.10 1.08"}, "doubts": ["Some of these results are doubtful; see the notes after them."], "notes_on_the_results": {"doubts": ["On PET-MAD 14 of 112 starts of Mo(C6H6)(CO)3* on the clean face broke up, so it may split as it lands. Its state is only the lowest that stayed whole."]}, "run_times": ["a search for a fragment's layers with the learned potential PET-MAD (137 atoms): 3,365 s on 16 vCPUs (AMD EPYC).", "anneals by molecular dynamics, and relaxations with a learned potential, and not DFT (116 atoms): 121 s on one shared H100.", "relaxations with a learned potential, and not DFT, 2 runs (116 to 135 atoms): 1 to 2 s each on one shared H100.", "rev-vdW-DF2 relaxation of a slab in our DFT code, 8 runs (116 to 135 atoms): 97 to 1,522 s each on 16 vCPUs (AMD EPYC, Intel Xeon).", "rev-vdW-DF2 single point on a slab in our DFT code, with a search for lower electronic states, 4 runs (116 atoms): 46 to 705 s each on 16 vCPUs (AMD EPYC).", "a search for a fragment's poses with the learned potential PET-MAD (119 atoms): 2,247 s on 16 vCPUs (AMD EPYC).", "a search for a fragment's poses among spectators with the learned potential PET-MAD (135 atoms): 1,652 s on 16 vCPUs (Intel Xeon).", "r²SCAN+rVV10 single point on a slab in our DFT code, with a search for lower electronic states, 4 runs (116 to 135 atoms): 335 to 1,022 s each on 16 vCPUs (AMD EPYC, Intel Xeon).", "optB88-vdW single point on a slab in our DFT code, with a search for lower electronic states, 4 runs (116 to 135 atoms): 96 to 169 s each on 16 vCPUs (AMD EPYC, Intel Xeon).", "RPBE single point on a slab in our DFT code, with a search for lower electronic states, 4 runs (116 to 135 atoms): 96 to 322 s each on 16 vCPUs (AMD EPYC, Intel Xeon).", "a run of our DFT code that needed more memory, 3 runs (116 to 135 atoms): 295 to 773 s each on 16 vCPUs (AMD EPYC, Intel Xeon).", "rev-vdW-DF2 single point on a slab in our DFT code, with a search for lower electronic states, 3 runs (116 to 135 atoms): 346 to 989 s each on 32 vCPUs (AMD EPYC, Intel Xeon).", "rev-vdW-DF2 force constants of an adsorbate by finite differences in our DFT code, 4 runs (135 atoms): 827 to 4,096 s each on 16 vCPUs (AMD EPYC, Intel Xeon).", "rev-vdW-DF2 relaxation with a molecule's height held in our DFT code, with the learned potential PET-MAD choosing the steps, 2 runs (135 atoms): 681 to 1,603 s each on 16 vCPUs (AMD EPYC, Intel Xeon)."]}